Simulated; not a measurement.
{"formula": "LaCoSn2Bi", "space_group": "P4/mmm", "property": "electric field gradients and quadrupole couplings", "method": {"name": "r²SCAN+rVV10", "program": "dft", "known_error": "In our tests on 74 crystals, 83 quadrupole couplings of various elements lay typically 10% from the measured ones, and within 25% four times in five, though small ones can be far off."}, "notes": ["The gradients are for atoms at rest. Vzz is the tensor's principal value of largest size. A coupling is the size of eQVzz/h, for the isotope's tabulated quadrupole moment Q (Stone, IAEA, INDC(NDS)-0833, 2021, and for Bi arXiv:2503.19488). The gradients are calculated with harder PAW data than usual, which can change the gradients at elements other than Bi by about a tenth.", "Spin–orbit coupling is left out, which can move the gradients at and beside Sn and Bi. In our tests it moved some heavy elements' by next to nothing, and Bi's in Bi₂Se₃ by over half.", "The remaining notes are on the crystal's structure and ground state.", "r²SCAN puts the magnetic metals Cr, Fe and Co too low in energy beside many of their compounds, so one that has been made can seem unstable, most of all where that element is among its competing phases."], "caution": "Some of these results are doubtful; see the notes after them.", "structure": {"cell": {"a": 4.943, "c": 5.146}, "sites": [["La", "1a", 0, 0, 0], ["Co", "1b", 0, 0, 0.5], ["Sn", "2e", 0, 0.5, 0.5], ["Bi", "1c", 0.5, 0.5, 0]], "relaxed_in": "r²SCAN+rVV10", "starting_structure": "a calculated one from the Alexandria database"}, "values": {"sites": {"La": {"Vzz_1e21_V_per_m2": 11.6, "asymmetry": 0.0, "isotope": "139La", "quadrupole_coupling_size_MHz": 57.7, "highest_NQR_line_MHz": 12.4}, "Co": {"Vzz_1e21_V_per_m2": 8.08, "asymmetry": 0.0, "isotope": "59Co", "quadrupole_coupling_size_MHz": 82.0, "highest_NQR_line_MHz": 17.6}, "Sn": {"Vzz_1e21_V_per_m2": -45.1, "asymmetry": 0.55}, "Bi": {"Vzz_1e21_V_per_m2": 42.9, "asymmetry": 0.0, "Vzz_axis": "along c", "isotope": "209Bi", "quadrupole_coupling_size_MHz": 438, "highest_NQR_line_MHz": 73.0}}}, "ground_state": {"method": "r²SCAN+rVV10", "program": "dft", "energy_above_hull_meV_per_atom": 113, "magnetic_order": "none"}, "notes_on_the_results": {"notes": ["By Löwdin's projections, Bi's p orbital along the axis of Vzz holds 1.06 electrons, and the two across it 1.19 each on average. These counts move charge from anions to cations, so they compare only between sites with like neighbours, and to about 0.03 electron. In our tests an imbalance of under 0.2 electron followed the gradient poorly.", "At La, Co and Sn, a coarser mesh of k-points may change the gradient by up to a quarter, or by 0.04 × 10²¹ V/m² where it is small."]}, "run_times": {"this_property": ["r²SCAN+rVV10 single point with electric field gradients (5 atoms, 3,136 k-points, 800 eV cutoff): 27 s on 16 vCPUs (AMD EPYC).", "r²SCAN+rVV10 single point with electric field gradients (5 atoms, 1,458 k-points, 800 eV cutoff): 43 s on 4 vCPUs (AMD EPYC).", "r²SCAN+rVV10 single point (5 atoms, 686 k-points): 21 s on 4 vCPUs (AMD EPYC).", "Together these used 11 vCPU-minutes."]}}